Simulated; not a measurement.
{"material": "amorphous SiO₂/largely crystalline HfO₂ with an oxide layer of 50% Ba and 50% Po", "family": "dipole layers between amorphous silica and largely crystalline hafnia", "design": {"dopant": "Ba", "codopant": "Po", "share": 50}, "added_cations_1e14_per_cm2": {"Ba": 3.63, "Po": 3.63}, "method": "Learned potentials made this structure. NEP89 quenched the two films, and PET-MAD relaxed them, and then, with every mass set to 25 u, melted the middle of the stack at 5000 K, held it at 3200 K for 4.5 ps, cooled it to 1400 K in 9 ps and then to 100 K, and relaxed it. r²SCAN at 500 eV (PAW, Γ point, dipole correction) then relaxed it for up to 12 steps, towards 0.12 eV/Å. Atoms tagged 0 stayed where the potentials put them, and those tagged 2 moved as one body. The undoped stacks' and crystalline oxides' values were calculated beforehand in the DFT code, with the same PAW files. A threshold shift is the vacuum step of a blank, which is the same stack with a layer of HfO₂, less this stack's.", "check_against_measurements": "This method missed its check: for six elements, differences between mean shifts were 0.32 V off, where 0.25 was allowed and predicting no change gives 0.44. That supports a large change's direction, and not its size. The other quantities are unchecked. No measured shift was compared for Ba. No measured shift was compared for Po.", "limits": "There is no silicon channel, gate metal or fixed charge, and the layer was put at the interface by hand. The potentials have no explicit long-range electrostatics. PET-MAD's energies favour large dipoles more than r²SCAN's do, so it probably exaggerates differences between layers. The slab's free faces can set its gap. The melt's height is fixed by an assumed volume for each oxide, which the added thickness mostly repeats.", "note": "This is one small glass. Its step scatters from glass to glass by 0.6 to 1.2 V, depending on the layer, so only the mean of many is a prediction. A state's shares are as the DFT code divides it among the atoms, and another division would give other shares.", "zero_of_the_shifts": "The blank only adds HfO₂ to HfO₂, which should shift nothing, yet its vacuum step lies 0.26 ± 0.05 V from that of the stack with no layer, for an unknown cause. So the zero of these shifts is unsure by about that much, and those from the blank were mostly more negative than the measured ones.", "threshold_shift_of_all_cells_V": {"mean": -1.152, "standard_error": 0.073, "cells": 127, "mean_from_the_stack_with_no_layer": -0.888}, "r2SCAN": {"vacuum_step_hafnia_less_silica_eV": -0.738, "slab_gap_eV": 2.762, "highest_filled_state_shares": {"O": 0.95, "Si": 0.0, "Hf": 0.05, "Po": 0.0, "Ba": 0.0}, "lowest_empty_state_shares": {"O": 0.5, "Si": 0.02, "Hf": 0.03, "Po": 0.45, "Ba": 0.01}, "threshold_shift_V": -0.854, "largest_force_left_eV_per_angstrom": 0.11, "dopants": {"Ba": {"effective_coordination_number": 6.12, "oxygen_bond_angstrom": 2.724, "share_of_its_oxygens_on_Si": 0.35, "share_of_its_oxygens_on_Hf": 0.45}, "Po": {"effective_coordination_number": 3.71, "oxygen_bond_angstrom": 2.08, "share_of_its_oxygens_on_Si": 0.29, "share_of_its_oxygens_on_Hf": 0.43}}, "Si_O_Si_bridges": 46, "oxygens_on_one_Si": 5, "O_O_bonds": 0}, "structure_from_the_learned_potentials": {"cell_angstrom": [10.5, 10.5, 29.0], "elements": "O O O Si O Si O Si O O O Si Si O Si O Si O O Si O O O Si Si O O O Si Si O Si O Si O Si O Si O Si O O Si O Si O O O O Si O O O O O O O O O O Si O Si O Si O O O O O Si O O O O O Hf O Hf Hf Hf Hf O O O O Hf O O Hf O O Hf O O Hf O O Hf O O O Hf O O O O Hf O Hf Hf O O O Hf O Hf O Hf O Hf O O Hf O O O O O O O O O O Hf Hf O Hf O Hf O O Hf O O O O O O Po Ba O Po Ba Po Po O Ba O O Ba O O O", "tags": "00010110010111000001011011011100011010101001101101001010110000110101000111112111221121212222221222112111212122122211121211122221211211212212211211111111111111111111", "positions_angstrom": [[5.747, 2.725, 7.481], [1.735, 3.892, 5.512], [0.318, 4.396, 7.659], [6.418, 2.906, 8.925], [6.294, 5.914, 7.341], [5.179, 3.912, 11.546], [1.949, 4.255, 9.727], [0.259, 4.372, 6.032], [9.318, 0.576, 5.251], [9.133, 5.208, 12.992], [5.131, 6.697, 5.245], [0.18, 9.228, 11.804], [0.642, 5.053, 9.122], [5.638, 5.475, 11.727], [8.843, 1.992, 5.911], [10.344, 5.91, 5.628], [7.461, 5.685, 8.443], [9.013, 8.357, 5.891], [1.593, 8.544, 7.615], [7.773, 8.946, 12.411], [6.5, 4.325, 5.29], [5.861, 9.477, 9.402], [5.23, 3.227, 16.435], [5.953, 2.95, 5.892], [1.47, 8.184, 9.178], [6.757, 7.728, 12.054], [3.918, 0.04, 8.478], [9.953, 4.859, 10.25], [9.946, 4.478, 11.873], [4.358, 8.847, 8.965], [9.634, 3.344, 5.421], [9.035, 6.769, 6.093], [1.346, 0.962, 8.283], [2.088, 3.71, 11.235], [1.997, 0.587, 15.351], [6.416, 5.857, 5.712], [0.412, 8.91, 10.22], [2.049, 9.017, 6.132], [6.948, 1.474, 9.476], [10.226, 0.905, 8.314], [7.344, 6.443, 9.843], [4.352, 7.884, 7.584], [3.193, 3.701, 6.24], [1.087, 6.608, 9.159], [6.161, 6.798, 10.857], [0.735, 9.336, 5.275], [2.901, 8.603, 9.808], [4.869, 7.398, 10.16], [9.304, 1.963, 7.48], [6.38, 0.196, 10.299], [8.743, 6.346, 7.665], [9.842, 10.011, 7.587], [1.098, 4.559, 12.228], [4.4, 3.028, 5.327], [10.447, 0.332, 12.177], [3.531, 5.275, 6.721], [5.344, 3.453, 10.015], [3.568, 3.864, 11.848], [7.236, 1.981, 5.576], [2.794, 10.474, 6.24], [9.833, 9.723, 5.987], [7.792, 6.409, 5.137], [10.456, 1.66, 11.246], [7.565, 10.152, 11.302], [3.943, 6.858, 6.348], [9.849, 1.195, 9.847], [7.516, 4.09, 8.76], [1.536, 2.159, 11.249], [2.828, 7.73, 5.534], [3.059, 2.506, 7.363], [2.815, 0.906, 7.592], [9.333, 8.484, 12.315], [0.472, 10.436, 18.119], [0.243, 2.63, 18.25], [2.182, 0.128, 20.001], [9.117, 3.899, 16.292], [0.359, 5.542, 23.432], [3.452, 0.236, 17.718], [2.147, 9.293, 18.473], [0.334, 1.331, 19.758], [2.11, 8.206, 22.328], [7.358, 5.543, 23.432], [3.504, 7.678, 17.822], [0.416, 5.179, 18.071], [7.36, 6.795, 21.849], [2.092, 5.455, 19.988], [9.108, 8.206, 22.331], [5.621, 5.362, 19.946], [7.357, 4.071, 22.045], [5.606, 2.955, 22.334], [0.358, 9.321, 22.045], [9.107, 4.395, 23.86], [7.36, 0.29, 23.438], [7.356, 1.544, 21.857], [0.456, 7.916, 18.159], [0.359, 0.289, 23.439], [5.613, 9.643, 23.86], [2.109, 4.393, 23.862], [2.011, 3.928, 18.564], [1.947, 2.701, 20.205], [7.361, 9.324, 22.041], [5.72, 0.202, 19.534], [7.245, 6.607, 19.651], [5.375, 6.933, 15.28], [5.604, 1.587, 23.811], [9.153, 7.975, 20.172], [2.107, 6.835, 23.8], [0.356, 6.519, 19.691], [5.608, 6.838, 23.802], [3.857, 5.542, 23.43], [5.642, 3.861, 18.456], [3.855, 4.069, 22.042], [9.106, 9.641, 23.863], [9.11, 1.585, 23.811], [3.601, 1.998, 16.452], [8.666, 9.814, 16.59], [7.313, 1.354, 19.809], [2.106, 1.583, 23.813], [9.31, 9.11, 18.434], [5.606, 4.397, 23.856], [3.986, 1.114, 19.742], [4.276, 9.831, 13.496], [2.211, 3.344, 16.506], [2.106, 2.952, 22.337], [0.358, 6.794, 21.847], [3.859, 6.795, 21.847], [2.111, 9.64, 23.858], [5.624, 2.686, 20.216], [9.111, 6.836, 23.804], [7.202, 5.162, 18.016], [2.223, 8.008, 20.129], [0.358, 1.542, 21.855], [3.854, 5.08, 18.249], [8.261, 7.114, 15.365], [9.106, 2.954, 22.336], [3.921, 6.584, 19.752], [3.856, 1.544, 21.855], [5.611, 8.206, 22.328], [9.051, 5.491, 19.77], [3.861, 0.29, 23.438], [3.863, 9.322, 22.044], [9.129, 2.688, 20.225], [9.026, 3.997, 18.303], [0.358, 4.069, 22.045], [8.972, 0.174, 19.651], [7.392, 2.582, 18.246], [2.36, 7.07, 14.94], [9.599, 2.844, 11.915], [6.0, 3.087, 12.67], [3.698, 6.314, 16.232], [3.538, 7.37, 12.594], [4.055, 1.787, 14.26], [5.758, 0.995, 13.33], [7.089, 4.748, 14.852], [7.105, 8.542, 16.013], [2.503, 0.406, 13.436], [1.494, 8.929, 12.71], [0.015, 5.916, 15.306], [3.811, 2.613, 18.441], [7.343, 9.566, 13.843], [10.112, 1.484, 16.016], [5.56, 7.837, 20.19], [7.577, 7.954, 18.065], [5.207, 0.723, 11.362]]}, "structure_after_r2SCAN": {"cell_angstrom": [10.5, 10.5, 29.0], "elements": "O O O Si O Si O Si O O O Si Si O Si O Si O O Si O O O Si Si O O O Si Si O Si O Si O Si O Si O Si O O Si O Si O O O O Si O O O O O O O O O O Si O Si O Si O O O O O Si O O O O O Hf O Hf Hf Hf Hf O O O O Hf O O Hf O O Hf O O Hf O O Hf O O O Hf O O O O Hf O Hf Hf O O O Hf O Hf O Hf O Hf O O Hf O O O O O O O O O O Hf Hf O Hf O Hf O O Hf O O O O O O Po Ba O Po Ba Po Po O Ba O O Ba O O O", "tags": "00010110010111000001011011011100011010101001101101001010110000110101000111112111221121212222221222112111212122122211121211122221211211212212211211111111111111111111", "positions_angstrom": [[5.747, 2.725, 7.481], [1.735, 3.892, 5.512], [0.318, 4.396, 7.659], [6.4, 2.924, 8.919], [6.294, 5.914, 7.341], [5.115, 3.931, 11.468], [1.921, 4.234, 9.72], [0.259, 4.372, 6.032], [9.318, 0.576, 5.251], [8.964, 5.207, 12.806], [5.131, 6.697, 5.245], [0.082, 9.144, 11.713], [0.634, 5.046, 9.11], [5.592, 5.486, 11.641], [8.843, 1.992, 5.911], [10.344, 5.91, 5.628], [7.461, 5.685, 8.443], [9.013, 8.357, 5.891], [1.593, 8.544, 7.615], [7.694, 8.973, 12.308], [6.5, 4.325, 5.29], [5.857, 9.472, 9.348], [5.028, 2.761, 15.922], [5.953, 2.95, 5.892], [1.452, 8.18, 9.167], [6.644, 7.783, 11.984], [3.918, 0.04, 8.478], [9.91, 4.808, 10.175], [9.857, 4.442, 11.791], [4.348, 8.832, 8.963], [9.634, 3.344, 5.421], [9.035, 6.769, 6.093], [1.346, 0.962, 8.283], [2.028, 3.712, 11.237], [1.829, 0.384, 14.768], [6.416, 5.857, 5.712], [0.32, 8.908, 10.12], [2.049, 9.017, 6.132], [6.926, 1.498, 9.463], [10.226, 0.905, 8.314], [7.328, 6.465, 9.825], [4.352, 7.884, 7.584], [3.193, 3.701, 6.24], [1.09, 6.597, 9.171], [6.115, 6.817, 10.798], [0.735, 9.336, 5.275], [2.867, 8.636, 9.812], [4.832, 7.405, 10.071], [9.304, 1.963, 7.48], [6.372, 0.191, 10.243], [8.743, 6.346, 7.665], [9.842, 10.011, 7.587], [0.997, 4.544, 12.19], [4.4, 3.028, 5.327], [10.432, 0.266, 12.126], [3.531, 5.275, 6.721], [5.266, 3.472, 9.939], [3.512, 3.929, 11.816], [7.236, 1.981, 5.576], [2.794, 10.474, 6.24], [9.833, 9.723, 5.987], [7.792, 6.409, 5.137], [10.414, 1.629, 11.238], [7.607, 10.143, 11.157], [3.943, 6.858, 6.348], [9.828, 1.189, 9.832], [7.516, 4.09, 8.76], [1.489, 2.151, 11.259], [2.828, 7.73, 5.534], [3.059, 2.506, 7.363], [2.815, 0.906, 7.592], [9.233, 8.445, 12.245], [0.212, 10.019, 17.607], [0.0, 2.214, 17.735], [1.931, -0.312, 19.485], [8.897, 3.529, 15.83], [0.095, 5.11, 22.909], [3.156, -0.163, 17.188], [1.884, 8.878, 17.95], [0.088, 0.91, 19.246], [1.846, 7.774, 21.804], [7.094, 5.11, 22.909], [3.266, 7.253, 17.353], [0.163, 4.774, 17.605], [7.096, 6.362, 21.325], [1.844, 5.031, 19.487], [8.844, 7.773, 21.807], [5.368, 4.926, 19.432], [7.093, 3.638, 21.521], [5.341, 2.523, 21.811], [0.094, 8.889, 21.521], [8.843, 3.962, 23.336], [7.096, -0.142, 22.915], [7.092, 1.112, 21.333], [0.171, 7.492, 17.593], [0.094, -0.143, 22.915], [5.349, 9.211, 23.336], [1.844, 3.96, 23.338], [1.757, 3.524, 18.08], [1.705, 2.26, 19.684], [7.097, 8.891, 21.518], [5.461, -0.214, 18.959], [6.975, 6.185, 19.143], [5.046, 6.667, 14.879], [5.339, 1.154, 23.287], [8.915, 7.558, 19.654], [1.842, 6.402, 23.276], [0.106, 6.124, 19.189], [5.344, 6.405, 23.279], [3.593, 5.11, 22.907], [5.396, 3.428, 17.951], [3.591, 3.637, 21.519], [8.842, 9.209, 23.339], [8.846, 1.152, 23.287], [3.313, 1.64, 15.954], [8.256, 9.634, 16.3], [7.054, 0.922, 19.291], [1.842, 1.15, 23.29], [9.056, 8.731, 17.974], [5.342, 3.964, 23.333], [3.727, 0.693, 19.224], [4.293, 9.731, 13.457], [1.976, 3.018, 16.017], [1.842, 2.52, 21.814], [0.094, 6.362, 21.324], [3.594, 6.363, 21.324], [1.847, 9.208, 23.334], [5.366, 2.245, 19.69], [8.847, 6.403, 23.281], [6.931, 4.769, 17.479], [1.918, 7.574, 19.602], [0.094, 1.11, 21.332], [3.609, 4.677, 17.73], [7.957, 7.078, 14.889], [8.842, 2.522, 21.813], [3.665, 6.164, 19.247], [3.591, 1.111, 21.332], [5.347, 7.774, 21.805], [8.782, 5.086, 19.256], [3.596, -0.143, 22.914], [3.599, 8.89, 21.52], [8.874, 2.28, 19.69], [8.782, 3.57, 17.841], [0.094, 3.637, 21.522], [8.736, -0.237, 19.211], [7.14, 2.174, 17.738], [2.069, 6.835, 14.656], [9.543, 2.799, 11.903], [5.95, 3.062, 12.533], [3.419, 5.893, 15.786], [3.483, 7.229, 12.526], [3.79, 1.765, 13.75], [5.647, 1.017, 13.295], [6.922, 4.616, 14.609], [6.755, 8.36, 15.694], [2.531, 0.182, 12.953], [1.398, 8.75, 12.553], [-0.261, 5.828, 15.122], [3.555, 2.212, 17.933], [7.237, 9.684, 13.68], [9.87, 1.142, 15.467], [5.295, 7.411, 19.658], [7.31, 7.569, 17.584], [5.211, 0.665, 11.335]]}, "run_times": ["melt and quench of 2 cells with the learned potential PET-MAD, 64 runs (164 atoms): 2,503 to 6,316 s each on 4 vCPUs (AMD EPYC, Intel Xeon).", "r²SCAN relaxation, 127 runs (164 atoms): 469 to 2,619 s each on 16 vCPUs (AMD EPYC, Intel Xeon).", "HSE06 single point, 4 runs (164 atoms): 750 to 1,124 s each on 16 vCPUs (AMD EPYC, Intel Xeon)."]}